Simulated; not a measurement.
{"formula": "Sr(AsF6)(BF4)", "space_group": "Pnma", "property": "electric field gradients and quadrupole couplings", "method": {"name": "r²SCAN", "program": "dft", "known_error": "In our tests on 74 crystals, 83 quadrupole couplings of various elements lay typically 10% from the measured ones, and within 25% four times in five, though small ones can be far off."}, "notes": ["The gradients are for atoms at rest. Vzz is the tensor's principal value of largest size. A coupling is the size of eQVzz/h, for the isotope's tabulated quadrupole moment Q (Stone, IAEA, INDC(NDS)-0833, 2021). A site's number counts its element's sites in the structure's order.", "The remaining notes are on the crystal's structure and ground state.", "The gap of a halide in r²SCAN is typically 25 to 35% too narrow, by our tests."], "caution": "Some of these results are doubtful; see the notes after them.", "structure": {"cell": {"a": 10.193, "b": 6.051, "c": 11.498}, "sites": [["Sr", "4c", 0.2354, 0.25, 0.1131], ["B", "4c", 0.3616, 0.25, 0.4288], ["As", "4c", 0.4819, 0.25, 0.8043], ["F", "4c", -0.0016, 0.25, 0.0688], ["F", "4c", 0.0781, 0.25, 0.8174], ["F", "4c", 0.3198, 0.25, 0.3129], ["F", "4c", 0.386, 0.25, 0.9293], ["F", "8d", 0.0799, 0.0454, 0.6326], ["F", "8d", 0.1193, 0.5463, 0.245], ["F", "8d", 0.1868, 0.5627, 0.9854]], "relaxed_in": "r²SCAN", "starting_structure": "a guess, made by putting other elements into another crystal's structure, and relaxing or resizing it with learned potentials"}, "values": {"sites": {"Sr": {"Vzz_1e21_V_per_m2": 3.28, "asymmetry": 0.88, "isotope": "87Sr", "quadrupole_coupling_size_MHz": 24.2, "highest_NQR_line_MHz": 3.76}, "B": {"Vzz_1e21_V_per_m2": -0.051, "asymmetry": 0.39, "isotope": "11B", "quadrupole_coupling_size_MHz": 0.05, "highest_NQR_line_MHz": 0.026}, "As": {"Vzz_1e21_V_per_m2": -3.45, "asymmetry": 0.02, "Vzz_axis": "towards a neighbouring F", "isotope": "75As", "quadrupole_coupling_size_MHz": 25.9, "highest_NQR_line_MHz": 13.0}, "F1": {"Vzz_1e21_V_per_m2": 15.8, "asymmetry": 0.01}, "F2": {"Vzz_1e21_V_per_m2": 21.2, "asymmetry": 0.0}, "F3": {"Vzz_1e21_V_per_m2": 15.8, "asymmetry": 0.02}, "F4": {"Vzz_1e21_V_per_m2": 21.0, "asymmetry": 0.01}, "F5": {"Vzz_1e21_V_per_m2": 20.1, "asymmetry": 0.02}, "F6": {"Vzz_1e21_V_per_m2": 20.3, "asymmetry": 0.04}, "F7": {"Vzz_1e21_V_per_m2": 15.8, "asymmetry": 0.03}}}, "ground_state": {"method": "r²SCAN", "program": "dft", "energy_above_hull_meV_per_atom": 0, "magnetic_order": "none"}, "notes_on_the_results": {"notes": ["Among the atoms of As, Vzz lies along 2 different directions.", "By Löwdin's projections, As's p orbital along the axis of Vzz holds 0.56 electrons, and the two across it 0.56 each on average. These counts move charge from anions to cations, so they compare only between sites with like neighbours, and to about 0.03 electron. In our tests an imbalance of under 0.2 electron followed the gradient poorly.", "Where the asymmetry is near 1, Vzz's sign and axis say little."]}, "run_times": {"this_property": ["r²SCAN single point with electric field gradients (52 atoms, 60 k-points): 24 s on 16 vCPUs (AMD EPYC).", "r²SCAN single point (52 atoms, 60 k-points): 36 s on 16 vCPUs (AMD EPYC).", "Together these used 16 vCPU-minutes."]}}